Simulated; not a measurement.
{"formula": "Si", "space_group": "P6_3/mmc", "property": "Bader charges", "method": {"name": "r²SCAN, with Bader's analysis of the density", "program": "our DFT code", "known_error": "In our tests on over 100 crystals, our DFT code's and VASP's mean charges of an element differed by 0.01 e in the median, and by about 0.3 e at most, in perchlorates, where our DFT code's match a calculation with all the electrons."}, "notes": ["A Bader charge is not an oxidation state: in a salt it's usually smaller, and in an alloy it also counts how the atoms share the space.", "Our own script averages the atoms' charges, and gives any maximum of the density on a bond between two like atoms of a non-metal or metalloid to those atoms.", "The remaining notes are on the crystal's structure and ground state.", "A crystal with this formula and space group has been made, but this one began from another, predicted structure, and needn't have the same arrangement of atoms.", "The gap in r²SCAN is typically 20 to 30% too narrow, by our tests."], "caution": "The crystal's structure or ground state is in some doubt; see the notes after the results.", "structure": {"cell": {"a": 10.374, "c": 16.983}, "sites": [["Si", "4e", 0, 0, 0.1817], ["Si", "4f", "1/3", "2/3", 0.1804], ["Si", "6h", 0.5348, 0.0696, 0.25], ["Si", "6h", 0.7977, 0.5954, 0.25], ["Si", "12k", 0.1235, 0.247, 0.6386], ["Si", "12k", 0.4579, 0.9158, 0.1353], ["Si", "24l", 0.0499, 0.3306, 0.0645]], "relaxed_in": "r²SCAN", "starting_structure": "a calculated one from the Alexandria database"}, "values": {"mean_charges_e": {"Si": 0.0}, "mean_basin_volumes_Å3": {"Si": 22.0}}, "ground_state": {"method": "r²SCAN", "program": "our DFT code", "energy_above_hull_meV_per_atom": 85, "magnetic_order": "none"}, "notes_on_the_results": {"notes": ["The basins leave out 5% of the cell, where the density is under 0.001 electrons per bohr³.", "The remaining notes are on the crystal's structure and ground state.", "Another structure of this formula, a measured one (COD 4104917) in space group Fd-3m, lies 85 meV per atom below the crystal."]}, "run_times": {"this_property": ["Our DFT code, r²SCAN single point with Bader charges (68 atoms, 48 k-points): 39 s on 16 vCPUs (AMD EPYC)."]}}